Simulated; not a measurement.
{"formula": "C16H20N2O", "space_group": "C2", "property": "spin–orbit splittings at the band edges", "method": {"name": "r²SCAN with spin–orbit coupling", "program": "dft", "known_error": "In our tests on 11 semiconductors with no atom heavier than tellurium, r²SCAN's split-off energies were typically 5% under the measured ones (in Carrier and Wei, arXiv:cond-mat/0403409), while its gaps are usually too narrow, and its spin splittings have had only one test against measurement (Sakano et al., arXiv:1205.3005)."}, "notes": ["The bands, and so the gap, were made self-consistent with spin–orbit coupling, with no atom moved.", "Coordinates of k are in the reciprocal axes of the conventional cell.", "The remaining notes are on the crystal's structure and ground state.", "In a crystal of molecules, the gap in r²SCAN+rVV10 was typically 35 to 45% narrower than by G₀W₀ in our tests."], "caution": "The crystal's structure or ground state is in some doubt; see the notes after the results.", "structure": {"cell": {"a": 19.794, "b": 4.815, "c": 16.442, "beta": 117.28}, "sites": [["C", "4c", 0.0014, 0.0129, 0.2569], ["C", "4c", -0.0036, 0.7644, 0.1384], ["C", "4c", 0.0315, 1, 0.84], ["C", "4c", 0.0482, 0.785, 0.2919], ["C", "4c", 0.0672, 0.7913, 0.4531], ["C", "4c", 0.099, 0.7014, 0.3886], ["C", "4c", 0.1311, 0.2978, 0.0716], ["C", "4c", 0.1474, 0.2751, 0.6961], ["C", "4c", 0.1609, 0.1021, 0.141], ["C", "4c", 0.1794, 0.8221, 0.4211], ["C", "4c", 0.1783, 0.4356, 0.0428], ["C", "4c", 0.2146, 0.6761, 0.8462], ["C", "4c", 0.2145, 0.7111, 0.3634], ["C", "4c", 0.2327, 0.3227, 0.7415], ["C", "4c", 0.2385, 0.039, 0.1832], ["C", "4c", 0.2446, 0.8737, 0.9158], ["H", "4c", 0.0141, 0.6781, 0.9268], ["H", "4c", 0.008, 0.1715, 0.7031], ["H", "4c", 0.0106, 0.7046, 0.4318], ["H", "4c", 0.0626, 0.0175, 0.4546], ["H", "4c", 0.0712, 0.145, 0.8884], ["H", "4c", 0.0725, 0.457, 0.2242], ["H", "4c", 0.0705, 0.3406, 0.0394], ["H", "4c", 0.1046, 0.7223, 0.5228], ["H", "4c", 0.1045, 0.4746, 0.3909], ["H", "4c", 0.1301, 0.197, 0.746], ["H", "4c", 0.1161, 0.4665, 0.6661], ["H", "4c", 0.1321, 0.1198, 0.6422], ["H", "4c", 0.1236, -0.004, 0.1629], ["H", "4c", 0.1553, 0.5899, 0.9889], ["H", "4c", 0.1541, 0.6332, 0.8149], ["H", "4c", 0.1762, 0.0487, 0.4176], ["H", "4c", 0.2151, 0.7629, 0.4924], ["H", "4c", 0.2075, 0.9809, 0.9376], ["H", "4c", 0.2346, 0.1044, 0.3347], ["H", "4c", 0.2605, 0.125, 0.771], ["O", "4c", 0.2158, 0.4574, 0.3508], ["N", "4c", 0.045, 0.6382, 0.2188], ["N", "4c", 0.241, 0.8987, 0.3253]], "relaxed_in": "r²SCAN+rVV10", "starting_structure": "a measured one from the Crystallography Open Database"}, "values": {"r²SCAN_gap_without_the_coupling_eV": 3.7, "r²SCAN_gap_with_the_coupling_eV": 3.7, "valence_top_at": "Γ", "conduction_bottom_at": "zone-boundary point k = (1, 0, −0.5)", "valence_spin_splitting_meV": 0, "valence_spin_splitting_coefficient_α_eV_Å": "under 0.05", "conduction_spin_splitting_meV": 0, "conduction_spin_splitting_coefficient_α_eV_Å": "under 0.05"}, "ground_state": {"method": "r²SCAN+rVV10", "program": "dft", "energy_above_hull_meV_per_atom": 127, "magnetic_order": "none"}, "notes_on_the_results": {"notes": ["Without the coupling, neither edge is a threefold level that lies clear of the other bands, so no split-off energy is given.", "Spins at the valence edge: the band's two branches lie within 1 meV of each other. Near Γ they have no splitting that is linear in k, or one with a coefficient under 0.05 eV Å.", "Spins at the conduction edge: the band's two branches lie within 1 meV of each other. Near the zone-boundary point k = (1, 0, −0.5) they have no splitting that is linear in k, or one with a coefficient under 0.05 eV Å.", "The remaining notes are on the crystal's structure and ground state.", "The crystal's relaxation moved far from the starting structure.", "Its volume ends 6% smaller than in the measured structure from which it began. The calculation leaves out thermal and zero-point expansion."]}, "run_times": {"this_property": ["r²SCAN single point, 2 runs (78 atoms): 19 s (24 k-points) and 28 s (54 k-points) on 16 vCPUs (Intel Xeon).", "r²SCAN single point with band energies, 2 runs (78 atoms, 24 k-points): 15 s (bands at 10 k-points) and 78 s (bands at 62 k-points) on 16 vCPUs (Intel Xeon).", "r²SCAN+SOC single point with band energies (78 atoms, 24 k-points, with a search for the band edges over many further k-points): 4.2 min on 16 vCPUs (Intel Xeon).", "Together these used 1.8 vCPU-hours."]}}